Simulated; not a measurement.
{"title": "A matched pair for the selective deposition of HfO₂: HfCl₄, with SiMe₃(NMe₂) as the inhibitor, on H-covered Co and on SiO₂", "precursor": "HfCl₄ [hafnium tetrachloride]", "inhibitor": "SiMe₃(NMe₂) [(dimethylamino)trimethylsilane]", "co-reactant": "H₂O [water]", "series": ["Selective deposition: HfCl₄ [hafnium tetrachloride], after SiMe₃(NMe₂) [(dimethylamino)trimethylsilane], on two surfaces. The first is each member in turn, and the second is amorphous SiO₂ with 4.1 OH per nm²"], "method": "Plane-wave PAW DFT, on periodic slabs. Learned potentials quenched any glass and proposed the poses and paths, and r²SCAN+rVV10 refined the lowest, so it gives the structures, bond lengths and charges. The other functionals' energies are single points on those structures, with hybrids only where the slab has a gap. A lower pose or path may exist, and only a few sorts of first reaction were searched. On a layer those were up to three sorts at what is left of the surface, and one attack on the inhibitor.", "known_errors": "Such calculations failed our test of whether they predict a measured selectivity. A kinetic rule, which we fixed beforehand, turned their energies into a call of growth on one surface, on the other, or with no selectivity. It was right for 22 of 50 published cases (44%), where always saying “no selectivity” is right for 25. Of the 25 selective cases it got 6 and had 3 backwards, and it called 9 of the other 25 selective. Where all the functionals agreed it was right for 19 of 38. On 24 further cases it got 11, as does that same guess. This tests the slabs, the energies and that rule together, and says nothing of any one energy's accuracy. The simpler comparisons of rates that are given here weren't tested themselves, and neither they nor the methods' agreement should be read as a forecast of whether or where a film grows. Each surface is one small, ideal patch, which is taken to stay as it is. A rate is that of the most reactive site that was found, however scarce, so a face with few such sites can seem as reactive as one with many. Steps, grain boundaries, dirt, later reactions, the precursor's decomposition in the gas and the growth of nuclei are left out, so a ratio of first steps' rates isn't a film's selectivity. This method's transition states missed our check against measurements: r²SCAN+rVV10 put 18 of 19, mostly of small molecules on silicon and metals, lower against the gas than experiments do, and was off by 0.38 eV on average (76% of their mean size, or 3.7 decades in a rate at 250 °C), and rev-vdW-DF2 by 0.30 eV (59%). A second check judged r²SCAN+rVV10's mean errors by pass marks that we fixed beforehand. Its measurements are mostly of small molecules, and its desorptions mostly of weakly bound ones, near 200 K. The 55 free-energy barriers to desorption from metals were 22% off, mostly too high, which passes, but is no better than guessing one value for all (rev-vdW-DF2 was 30% off, mostly too low, and misses). Without Au and Ag r²SCAN+rVV10's error is 32%, which would miss. The 31 on bare oxides and graphite were 18% off, which passes (rev-vdW-DF2 was 29% off, and misses). The 20 prefactors of desorption were 1.5 decades off, mostly too high, which only just passes, but is no better than guessing one value for all. The 16 free-energy barriers to a first reaction on metals were 26% off, mostly too low, which misses (rev-vdW-DF2 was 26% off, mostly too low, and misses). The 14 free-energy barriers to a layer's decomposition on metals were 51% off, mostly too high, which misses, and is no better than guessing one value for all (rev-vdW-DF2 was 50% off, and misses). The worst was four times too high, in a perfect layer that left its fragments no free site, and 3 more layers gave no value. The 10 chances that a precursor reacts at a collision were 4.2 decades off, too high in 8, which misses, and is no better than guessing one value for all (rev-vdW-DF2 was 4.0 decades off, too high in 8, and misses). About half of those references are our estimates from the dose that saturates a face, whereas the calculation is for its best site. The 12 chances that H₂ or CH₄ reacts at a collision with a metal were 1.6 decades off, too high in 12, which passes (rev-vdW-DF2 was 1.0 decades off, too high in 10, and passes). The 43 full layers' densities were 27% off, which misses. On metals the outcome was right for 42 of 43 molecules that react on heating, and 18 of 27 that leave whole, which misses. Another 5 of its slowest cases hadn't ended. No rate was checked for a precursor of Mo, Ru or Hf, on a native oxide, or for any precursor on a layer. The SiO₂ slab isn't in its lowest form. The values here count from the slab as it was prepared, unless they say otherwise.", "definitions": "Energies are electronic ones, in eV, with no zero-point term. A binding energy, a top and a reaction energy count from the surface and the molecule apart, and are negative where they lie lower. A reaction's top is its highest saddle, or what stands in for one, and its products may lie higher still. Its barrier is that top above the whole molecule's bound state, as it's given. No barrier was searched between that state and the gas or a path's start, so the desorption barrier is taken as the binding's size. A reaction's values are those of the site where its path was followed, and its product may lie lower at another. A table of the fastest reaction's rates takes each method's own fastest at each temperature. But on a layer each reaction's way in from the gas was followed too, and gives the top where it's the harder step. A layer's loss counts from the intact layer, with any co-reactant apart. It's that of one of the better-held molecules, so a weaker one may go sooner, and the last ones later. A method that has no value for it is given r²SCAN+rVV10's in the fates. Those and the uptakes are a freshly dosed layer's, before any co-reactant. A star marks what is bound to the surface, and ·H a molecule or ligand that has taken up a hydrogen.", "rates": {"about": "Rates are by transition-state theory, from each named method's energies on r²SCAN+rVV10's structures, with a value for each temperature. The spread is the range of the methods' logarithms. rev-vdW-DF2 and optB88-vdW are close kin, so their agreement shows little. Gases are ideal, with their translation, rigid rotation, symmetry number and spin. Calculated vibrations are r²SCAN+rVV10's harmonic ones, of the whole molecule and of the surface's light atoms that it engages. A small imaginary one counts as real, and any under 50 cm⁻¹ is raised to that. Vibrations from the clean face are r²SCAN+rVV10's harmonic ones for the same sort of state without the inhibitor, so they leave out any entropy that crowding takes. Estimated vibrations come from a rule of ours, which turns a gas's rigid motions into soft vibrations and is fitted to calculated ones, so their prefactors are only typical ones. On 919 calculated states, most of them outside that fit, it misses the free energy's thermal part by 12% on average (about 13-fold in a rate at 280 °C), and by far more with bulky ligands, so it's shifted to match a like calculated state where there is one. Every site is taken to cover 0.2 nm², to match the calculated one, to ignore its neighbours and to trap each molecule that strikes it while it's empty. Desorption follows from that by detailed balance. “At once” marks a constant over kT/h, about 10¹³ s⁻¹, where this theory fails and no spread is given. A reaction's rate is how fast an unreacted site is converted for good, if that were its only reaction. A product can fall back until its by-product leaves, or until a further step uses it up, which is assumed to take a second. Only the time that a site spends unreacted is counted, so a rate can exceed that step's. A layer's group that leaves as a molecule counts as lost only once it's in the gas. An H atom that splits off an arriving molecule on a metal is assumed not to return. The rate includes the wait for a molecule, so it can't exceed the collisions, and methods that all reach that limit may still differ on the barrier. Tunnelling, other conformers and a weakly bound molecule's free gliding are left out, so the spread isn't the whole error. These are single steps on an ideal face, and not rates of growth.", "celsius": [150, 250, 350], "pressures_Pa": {"precursor": 10, "inhibitor": 100, "co-reactant": 100}}, "surfaces": {"H-covered Co": {"is": "Co(0001), with a full layer of H in fcc hollows", "work_function_eV": {"r²SCAN+rVV10": 4.83}}, "SiO₂": {"is": "amorphous SiO₂ with 4.1 OH per nm²", "note": "This is one patch of 1.5 nm² of one glass, whose sites differ from each other and from other patches'. It has strained small rings, and hollows about 5 Å deep.", "slab's_band_edges_from_the_vacuum_eV": {"r²SCAN+rVV10": {"highest_filled": -8.15, "lowest_empty": -1.93}, "HSE06-D3(BJ)": {"highest_filled": -9.09, "lowest_empty": -1.75}}}}, "precursor_on_the_clean_surfaces": {"H-covered Co": {"cell": "0.84 nm², 80 atoms before the gas, 3×3 k-points and 510 eV", "doubts": ["A ligand's leaving with one of the face's H wasn't among the sorts that were searched, and its top might be lower."], "whole_molecule": {"held_by": "no bond or hydrogen bond, going by distances", "shortest_distances_Å": {"its Hf to the face's H": 3.57}, "bader_charge_of_the_bound_molecule_e": -0.02, "binding_energy_eV": {"r²SCAN+rVV10": -0.48, "rev-vdW-DF2": -0.41, "optB88-vdW": -0.56, "spread": "0.15 eV (31%)"}, "vibrations": "calculated", "desorption": {"log10_prefactor_per_second_at_250_C": 16.1, "log10_rate_constant_per_second": {"r²SCAN+rVV10": [11.6, 12.5, 13.1], "rev-vdW-DF2": [12.6, "at once", "at once"], "optB88-vdW": [10.8, 11.8, 12.5], "spread": [1.8, null, null]}}}, "fastest_reaction_by_r²SCAN+rVV10_at_250_C": {"equation": "HfCl₄ → HfCl₃* + Cl*", "doubts": ["Some of these results are doubtful; see the notes after them."], "sort": "scission of its Hf–Cl bond", "lengths_at_its_top_Å": {"Hf–Cl, parting": 3.28}, "bader_charge_of_the_gas's_atoms_at_its_end_e": -0.05, "barrier_eV": {"r²SCAN+rVV10": 0.67, "rev-vdW-DF2": 0.87, "optB88-vdW": 0.99, "spread": "0.32 eV (48%)"}, "top_eV": {"r²SCAN+rVV10": 0.18, "rev-vdW-DF2": 0.47, "optB88-vdW": 0.43, "spread": "0.29 eV (161%)"}, "reaction_energy_eV": {"r²SCAN+rVV10": 0.1, "rev-vdW-DF2": 0.46, "optB88-vdW": 0.41, "spread": "0.36 eV (360%)"}, "vibrations": "calculated", "log10_prefactor_per_second_at_250_C": 11.4, "notes_on_the_results": {"doubts": ["By r²SCAN+rVV10 at 250 °C its product mostly falls back, so its rate rests on the assumed further step, and would be higher if that is quicker, as when its parts move apart on the metal or one of them desorbs.", "One of its bonds parts where no saddle was located, so its saddle is that of another stage."]}}, "log10_rate_of_the_fastest_reaction_per_site_per_second": {"r²SCAN+rVV10": [-15.2, -14.8, -14.4], "rev-vdW-DF2": [-19.5, -18.2, -17.3], "optB88-vdW": [-18.9, -17.7, -16.9], "spread": [4.3, 3.4, 2.9]}}, "SiO₂": {"cell": "1.45 nm², 101 atoms before the gas, 1×1 k-points and 540 eV", "whole_molecule": {"held_by": "2 bonds between its Hf and the face's O and 2 hydrogen bonds between its Cl and the face's H", "shortest_distances_Å": {"its Hf to the face's O": 2.32, "its Cl to the face's H": 2.36}, "its_most_stretched_bond": "Hf–Cl, by 6%", "bader_charge_of_the_bound_molecule_e": -0.04, "binding_energy_eV": {"r²SCAN+rVV10": -1.32, "rev-vdW-DF2": -1.03, "optB88-vdW": -1.28, "HSE06-D3(BJ)": -1.36, "ωB97M-V": -1.44, "spread": "0.41 eV (31%)"}, "vibrations": "calculated", "desorption": {"log10_prefactor_per_second_at_250_C": 17.4, "log10_rate_constant_per_second": {"r²SCAN+rVV10": [3.0, 5.7, 7.6], "rev-vdW-DF2": [6.4, 8.5, 9.9], "optB88-vdW": [3.5, 6.2, 8.0], "HSE06-D3(BJ)": [2.5, 5.4, 7.3], "ωB97M-V": [1.6, 4.6, 6.7], "spread": [4.8, 3.9, 3.2]}}}, "fastest_reaction_by_r²SCAN+rVV10_at_250_C": {"equation": "O–H* + HfCl₄ → O–HfCl₃* + HCl", "sort": "exchange of its Cl with the face's O–H", "lengths_at_its_top_Å": {"O–H, parting": 1.39, "H–Cl, forming": 1.43, "Hf–O, forming": 2.1}, "barrier_eV": {"r²SCAN+rVV10": 0.59, "rev-vdW-DF2": 0.57, "optB88-vdW": 0.59, "HSE06-D3(BJ)": 0.63, "ωB97M-V": 0.72, "spread": "0.15 eV (25%)"}, "top_eV": {"r²SCAN+rVV10": -0.73, "rev-vdW-DF2": -0.47, "optB88-vdW": -0.69, "HSE06-D3(BJ)": -0.73, "ωB97M-V": -0.72, "spread": "0.26 eV (36%)"}, "reaction_energy_with_the_by_product_in_the_gas_eV": {"r²SCAN+rVV10": -0.56, "rev-vdW-DF2": -0.43, "optB88-vdW": -0.59, "HSE06-D3(BJ)": -0.66, "ωB97M-V": -0.67, "spread": "0.24 eV (43%)"}, "desorption_barrier_of_the_by_product_eV": {"r²SCAN+rVV10": 0.5, "rev-vdW-DF2": 0.4, "optB88-vdW": 0.49, "HSE06-D3(BJ)": 0.43, "ωB97M-V": 0.49, "spread": "0.10 eV (20%)"}, "vibrations": "calculated", "log10_prefactor_per_second_at_250_C": 12.5}, "log10_rate_of_the_fastest_reaction_per_site_per_second": {"r²SCAN+rVV10": [4.2, 4.1, 4.0], "rev-vdW-DF2": [4.1, 3.7, 3.1], "optB88-vdW": [4.2, 4.1, 4.0], "HSE06-D3(BJ)": [4.2, 4.1, 4.0], "ωB97M-V": [4.1, 4.1, 4.0], "spread": [0.1, 0.4, 0.9]}}}, "inhibitor_on_the_clean_surfaces": {"H-covered Co": {"cell": "0.84 nm², 80 atoms before the gas, 3×3 k-points and 510 eV", "doubts": ["A ligand's leaving with one of the face's H wasn't among the sorts that were searched, and its top might be lower."], "whole_molecule": {"held_by": "no bond or hydrogen bond, going by distances", "shortest_distances_Å": {"its H to the face's Co": 2.96}, "bader_charge_of_the_bound_molecule_e": 0.02, "binding_energy_eV": {"r²SCAN+rVV10": -0.64, "rev-vdW-DF2": -0.58, "optB88-vdW": -0.76, "spread": "0.18 eV (28%)"}, "vibrations": "calculated", "desorption": {"log10_prefactor_per_second_at_250_C": 16.7, "log10_rate_constant_per_second": {"r²SCAN+rVV10": [10.2, 11.5, 12.3], "rev-vdW-DF2": [10.9, 12.0, 12.8], "optB88-vdW": [8.8, 10.3, 11.3], "spread": [2.1, 1.7, 1.5]}}}, "fastest_reaction_by_r²SCAN+rVV10_at_250_C": {"equation": "SiMe₃(NMe₂) → C₅H₁₄NSi* + H*, by C–H scission", "doubts": ["Some of these results are doubtful; see the notes after them."], "sort": "scission of one of its C–H bonds", "lengths_at_its_top_Å": {"C–H, parting": 1.88}, "bader_charge_of_the_gas's_atoms_at_its_end_e": 0.13, "barrier_eV": {"r²SCAN+rVV10": 1.98, "rev-vdW-DF2": 1.87, "optB88-vdW": 1.96, "spread": "0.11 eV (6%)"}, "top_eV": {"r²SCAN+rVV10": 1.34, "rev-vdW-DF2": 1.29, "optB88-vdW": 1.19, "spread": "0.15 eV (11%)"}, "reaction_energy_eV": {"r²SCAN+rVV10": 1.06, "rev-vdW-DF2": 1.0, "optB88-vdW": 0.89, "spread": "0.17 eV (16%)"}, "vibrations": "calculated", "log10_prefactor_per_second_at_250_C": 12.7, "notes_on_the_results": {"doubts": ["By r²SCAN+rVV10 at 250 °C its H could return within a second, so its rate holds only if that H is carried off.", "Its reaction energy is that of a lower form of the product, to which no way was calculated."]}}, "log10_rate_of_the_fastest_reaction_per_site_per_second": {"r²SCAN+rVV10": [-15.0, -11.9, -9.8], "rev-vdW-DF2": [-14.4, -11.4, -9.4], "optB88-vdW": [-13.3, -10.5, -8.7], "spread": [1.7, 1.4, 1.1]}, "other_reactions": [{"equation": "SiMe₃(NMe₂) → SiMe₃* + NMe₂*, with further changes of bonds", "doubts": ["Some of these results are doubtful; see the notes after them."], "r²SCAN+rVV10": {"top_eV": 1.78, "reaction_energy_eV": 1.11}, "notes_on_the_results": {"doubts": ["At 250 °C its product mostly falls back.", "Bonds other than its own changed too, and the energies include that.", "Its product is a neutral SiC₃H₁₀ with no bond to the face, which could desorb. That wasn't calculated, so its rate isn't that of anything's staying, and leaves out any escape before that product falls back."]}}]}, "SiO₂": {"cell": "1.45 nm², 101 atoms before the gas, 1×1 k-points and 540 eV", "whole_molecule": {"held_by": "1 hydrogen bond between its N and the face's H", "shortest_distances_Å": {"its N to the face's H": 1.61}, "its_most_stretched_bond": "Si–N, by 3%", "bader_charge_of_the_bound_molecule_e": 0.12, "binding_energy_eV": {"r²SCAN+rVV10": -1.08, "rev-vdW-DF2": -1.06, "optB88-vdW": -1.3, "HSE06-D3(BJ)": -1.18, "ωB97M-V": -1.06, "spread": "0.24 eV (22%)"}, "vibrations": "calculated", "desorption": {"log10_prefactor_per_second_at_250_C": 18.4, "log10_rate_constant_per_second": {"r²SCAN+rVV10": [6.5, 8.8, 10.3], "rev-vdW-DF2": [9.0, 10.5], "optB88-vdW": [4.0, 6.7, 8.6], "HSE06-D3(BJ)": [5.4, 9.6], "ωB97M-V": [6.9, 9.1, 10.6]}}}, "fastest_reaction_by_r²SCAN+rVV10_at_250_C": {"equation": "O–H* + SiMe₃(NMe₂) → O–SiMe₃* + HNMe₂", "doubts": ["Some of these results are doubtful; see the notes after them."], "sort": "exchange of its NMe₂ with the face's O–H", "lengths_at_its_top_Å": {"O–H, parting": 2.16, "H–N, forming": 1.02, "Si–O, forming": 1.93}, "barrier_eV": {"r²SCAN+rVV10": 0.45, "rev-vdW-DF2": 0.48, "optB88-vdW": 0.43, "HSE06-D3(BJ)": 0.54, "ωB97M-V": 0.38, "spread": "0.16 eV (36%)"}, "top_eV": {"r²SCAN+rVV10": -0.64, "rev-vdW-DF2": -0.59, "optB88-vdW": -0.87, "HSE06-D3(BJ)": -0.64, "ωB97M-V": -0.68, "spread": "0.28 eV (44%)"}, "reaction_energy_with_the_by_product_in_the_gas_eV": {"r²SCAN+rVV10": -0.99, "rev-vdW-DF2": -0.92, "optB88-vdW": -1.02, "HSE06-D3(BJ)": -1.01, "ωB97M-V": -1.0, "spread": "0.10 eV (10%)"}, "desorption_barrier_of_the_by_product_eV": {"r²SCAN+rVV10": 0.51, "rev-vdW-DF2": 0.47, "optB88-vdW": 0.66, "HSE06-D3(BJ)": 0.54, "ωB97M-V": 0.54, "spread": "0.19 eV (37%)"}, "vibrations": "calculated", "log10_prefactor_per_second_at_250_C": 12.1, "notes_on_the_results": {"doubts": ["An approximate top stands in for its transition state, so its rate is rough.", "Its top is a saddle that a separate search of ours found, and wasn't converged again here."]}}, "log10_rate_of_the_fastest_reaction_per_site_per_second": {"r²SCAN+rVV10": [4.4, 3.3, 2.6], "rev-vdW-DF2": [3.8, 2.8, 2.2], "optB88-vdW": [5.2, 5.1, 4.4], "HSE06-D3(BJ)": [4.1, 3.3, 2.6], "ωB97M-V": [4.8, 3.7, 2.9], "spread": [1.4, 2.3, 2.2]}}}, "inhibitor_layers": {"H-covered Co": {"no_layer": "No layer was built, since by r²SCAN+rVV10 the whole molecule leaves within a second even at 100 °C, and no reaction that was found would leave a lasting product within an hour at 1 kPa and up to 400 °C."}, "SiO₂": {"form": "a layer of SiC₃H₉ from SiMe₃(NMe₂), held by Si–O bonds, in place of some of the face's H (SiMe₃(NMe₂) + H* → SiC₃H₉* + C₂H₇N)", "molecules_in_the_cell": 4, "molecules_per_nm2": 2.8, "height_Å": 3.1, "bonds_to_the_face": {"Si–O": {"for_each_molecule": 1.0, "mean_Å": 1.67}}, "share_of_the_face_hidden_from_above": 0.79, "widest_opening_from_above_Å": 3.2, "widest_opening_with_one_missing_Å": 5.1, "face's_protons_left_in_the_cell": {"O–H": 2}, "energy_of_adding_the_first_eV": {"r²SCAN+rVV10": -1.06, "rev-vdW-DF2": -0.97, "optB88-vdW": -1.11, "HSE06-D3(BJ)": -1.12, "ωB97M-V": -1.06, "spread": "0.15 eV (14%)"}, "loss_by_heat": {"equation": "C₃H₉OSi* + H* → C₃H₁₀OSi", "doubts": ["Some of these results are doubtful; see the notes after them."], "top_eV": {"r²SCAN+rVV10": 1.49, "rev-vdW-DF2": 1.39, "optB88-vdW": 1.46, "HSE06-D3(BJ)": 1.59, "ωB97M-V": 1.52, "spread": "0.20 eV (13%)"}, "reaction_energy_with_the_by_product_in_the_gas_eV": {"r²SCAN+rVV10": 2.16, "rev-vdW-DF2": 1.95, "optB88-vdW": 2.21, "HSE06-D3(BJ)": 2.31, "ωB97M-V": 2.17, "spread": "0.36 eV (17%)"}, "vibrations": "calculated and estimated", "log10_rate_per_molecule_per_second": {"r²SCAN+rVV10": [-1.4, 1.1], "rev-vdW-DF2": [-3.7, -0.4, 1.9], "optB88-vdW": [-6.0, -1.5, 1.2], "HSE06-D3(BJ)": [-7.2, -2.5, 0.2], "ωB97M-V": [-5.7, -1.7, 0.8]}, "notes_on_the_results": {"doubts": ["Its top has no imaginary vibration among the atoms that were moved, so it's very flat, or needs more of the face to move.", "A path with a saddle 0.28 eV lower was passed over, for its poorer product or its other stages.", "The step C₃H₉OSi* + H* → C₃H₁₀OSi uses up a cell's 2 remaining acidic H, so by itself it can take at most 2 of its 4 molecules, and only thins the layer.", "The layer is crowded, in that its weakest molecule gains 0.4 eV less than a lone one in r²SCAN+rVV10. Any one molecule's loss can relieve that, so a fast loss may only thin the layer."]}}, "loss_by_H₂O": {"equation": "C₃H₉Si* + H₂O → C₃H₁₀OSi + H*", "doubts": ["Some of these results are doubtful; see the notes after them."], "top_eV": {"rev-vdW-DF2": 1.15, "ωB97M-V": 1.22}, "reaction_energy_with_the_by_product_in_the_gas_eV": {"rev-vdW-DF2": 0.29, "optB88-vdW": 0.51, "HSE06-D3(BJ)": 0.46, "ωB97M-V": 0.45}, "vibrations": "calculated", "log10_rate_per_molecule_per_second": {"rev-vdW-DF2": [-12.5, -9.8], "HSE06-D3(BJ)": [-14.0, -11.0, -9.0], "ωB97M-V": [-13.4, -10.5, -8.6]}, "notes_on_the_results": {"doubts": ["The layer is crowded, in that its weakest molecule gains 0.4 eV less than a lone one in r²SCAN+rVV10. Any one molecule's loss can relieve that, so a fast loss may only thin the layer."]}}}}, "precursor_on_a_full_layer": {"SiO₂": {"note": "These take the layer as given, though r²SCAN+rVV10 doesn't show it to stay at 350 °C.", "cell": "1.45 nm², with 149 atoms in the slab and its layer, 1×1 k-points and a cutoff of 540 eV", "whole_molecule": {"held_by": "no bond or hydrogen bond, going by distances", "shortest_distances_Å": {"its Hf to an inhibitor's C": 2.93}, "height_of_its_Hf_above_the_undisturbed_layer's_highest_heavy_atom_Å": 0.3, "bader_charge_of_the_bound_molecule_e": -0.02, "binding_energy_eV": {"r²SCAN+rVV10": -0.53, "rev-vdW-DF2": -0.39, "optB88-vdW": -0.66, "HSE06-D3(BJ)": -0.67, "ωB97M-V": -0.62, "spread": "0.28 eV (53%)"}, "vibrations": "estimated", "desorption": {"log10_prefactor_per_second_at_250_C": 16.5, "log10_rate_constant_per_second": {"r²SCAN+rVV10": [11.5, 12.5, 13.1], "rev-vdW-DF2": ["at once", "at once", "at once"], "optB88-vdW": [10.0, 11.3, 12.1], "HSE06-D3(BJ)": [9.8, 11.1, 12.0], "ωB97M-V": [10.4, 11.6, 12.4]}}}, "fastest_reaction_by_r²SCAN+rVV10_at_250_C": {"equation": "O–H* + HfCl₄ → O–HfCl₃* + HCl", "doubts": ["Some of these results are doubtful; see the notes after them."], "sort": "exchange of its Cl with the face's O–H", "lengths_at_its_top_Å": {"O–H, parting": 1.55, "H–Cl, forming": 1.36, "Hf–O, forming": 2.05}, "vibrations": "calculated and from the clean face and estimated", "log10_prefactor_per_second_at_250_C": 11.6, "notes_on_the_results": {"doubts": ["Its product is a lower form that another search met, perhaps at another place, and no path to that form was searched."]}}, "other_reactions": [{"equation": "O–[C₃H₉Si]* + HfCl₄ → O–HfCl₃* + [C₃H₉Si]Cl, where the inhibitor's group is in square brackets", "doubts": ["Some of these results are doubtful; see the notes after them."], "notes_on_the_results": {"doubts": ["Its saddle wasn't followed down to the reactants and the products.", "Its product is a lower form that another search met, perhaps at another place, and no path to that form was searched."]}}]}}, "precursor_on_a_layer_with_one_molecule_missing": {"SiO₂": {"note": "These take the layer as given, though r²SCAN+rVV10 doesn't show it to stay at 350 °C.", "cell": "1.45 nm², with 137 atoms in the slab and its layer, 1×1 k-points and a cutoff of 540 eV", "whole_molecule": {"held_by": "bonding of its Hf to the face's O", "shortest_distances_Å": {"its Hf to the face's O": 2.35}, "height_of_its_Hf_above_the_undisturbed_layer's_highest_heavy_atom_Å": -0.4, "bader_charge_of_the_bound_molecule_e": -0.06, "binding_energy_eV": {"r²SCAN+rVV10": -0.91, "rev-vdW-DF2": -0.67, "optB88-vdW": -0.95, "HSE06-D3(BJ)": -0.96, "ωB97M-V": -1.04, "spread": "0.37 eV (41%)"}, "vibrations": "estimated", "desorption": {"log10_prefactor_per_second_at_250_C": 17.4, "log10_rate_constant_per_second": {"r²SCAN+rVV10": [6.4, 8.5, 9.9], "rev-vdW-DF2": [9.2, 10.8, 11.9], "optB88-vdW": [5.9, 8.1, 9.6], "HSE06-D3(BJ)": [5.8, 8.0], "ωB97M-V": [4.8, 7.2, 8.8]}}}, "fastest_reaction_by_r²SCAN+rVV10_at_250_C": {"equation": "O–H* + HfCl₄ → O–HfCl₃* + HCl", "sort": "exchange of its Cl with the face's O–H", "lengths_at_its_top_Å": {"O–H, parting": 1.37, "H–Cl, forming": 1.45, "Hf–O, forming": 2.12}, "barrier_eV": {"r²SCAN+rVV10": 0.69, "rev-vdW-DF2": 0.6, "optB88-vdW": 0.62, "HSE06-D3(BJ)": 0.71, "ωB97M-V": 0.82, "spread": "0.22 eV (32%)"}, "top_eV": {"r²SCAN+rVV10": -0.22, "rev-vdW-DF2": -0.07, "optB88-vdW": -0.33, "HSE06-D3(BJ)": -0.25, "ωB97M-V": -0.23, "spread": "0.26 eV (118%)"}, "desorption_barrier_of_the_by_product_eV": {"r²SCAN+rVV10": 0.49, "rev-vdW-DF2": 0.39, "optB88-vdW": 0.46, "HSE06-D3(BJ)": 0.42, "ωB97M-V": 0.45, "spread": "0.10 eV (20%)"}, "vibrations": "calculated and from the clean face and estimated", "log10_prefactor_per_second_at_250_C": 13.1}, "log10_rate_of_the_fastest_reaction_per_site_per_second": {"r²SCAN+rVV10": [2.7, 2.1, 1.7], "rev-vdW-DF2": [1.0, 0.7, 0.6], "optB88-vdW": [3.8, 3.1, 2.6], "HSE06-D3(BJ)": [3.1, 2.5, 2.0], "ωB97M-V": [2.8, 2.2, 1.8], "spread": [2.8, 2.4, 2.0]}, "other_reactions": [{"equation": "O–[C₃H₉Si]* + HfCl₄ → O–HfCl₃* + [C₃H₉Si]Cl, where the inhibitor's group is in square brackets", "r²SCAN+rVV10": {"top_eV": 0.65}}]}}, "comparison": {"about": "These are calculated steps on ideal slabs, and no forecast of whether or where a film grows, even where the methods agree. A rule that we built on such steps called 22 of 50 published cases of selective deposition rightly (44%), where always saying “no selectivity” gets 25. What follows comes from the same states as the rates above. The precursor's uptake is how often an empty site gains it for at least a second. Where the bound molecule stays that long, every collision is assumed to count, less any that a calculated saddle before that state turns back. Otherwise it's the collisions times the chance of its likeliest reaction that leaves its central atom there. It has a range where a product can fall back or carry that atom off, or where the whole molecule, if it ignored its neighbours, would fill most sites but leaves within a second, as the further step that uses that state up takes a second or no time. Where r²SCAN+rVV10 has a by-product leave within that second, its calculated exit is the further step, and gives no range. By our own criterion the inhibitor stays where a lone molecule takes the layer's form within 100 s at 100 Pa, and then can't return to the gas within a second. A form that loses an H to a metal, or an acidic one to a bare metallic nitride's N or a metal's adsorbed O (whose hop to the metal is assumed), stays instead unless it's over 0.2 eV uphill in free energy, with that H adsorbed or gone as H₂ at 0.1 Pa, and always where we lack the H's energy. The layer is then taken to be complete, unless heat removes one of its molecules, or takes one over the top of a scission on a metal (other than a β hydrogen's), within a second, which may only thin it, and the precursor then has no rate. Nor has it where a form that wouldn't last crosses such a top, or loses one of two fragments other than H, sooner than it returns to the gas. Otherwise, where no form stays the surface is taken to be clean, though a few molecules may still break there, and where only another form does, whose layer wasn't calculated, the precursor has no rate. A layer is full by our own cut-off on what a further molecule gains, and a missing molecule's site is as it was before the inhibitor came. Further bonds, cross-links and reactions of a molecule's leftover ligands are left out, and only a few sorts of loss were searched. A form that has given off a by-product is assumed not to return, though on a hydroxylated oxide it might, by taking a neighbouring OH's proton.", "the_inhibitor's_fate": {"H-covered Co": {"r²SCAN+rVV10": ["doesn't stay", "doesn't stay", "doesn't stay"], "rev-vdW-DF2": ["doesn't stay", "doesn't stay", "doesn't stay"], "optB88-vdW": ["doesn't stay", "doesn't stay", "doesn't stay"]}, "SiO₂": {"r²SCAN+rVV10": ["stays", "stays", "is thinned by heat"], "rev-vdW-DF2": ["stays", "stays", "is thinned by heat"], "optB88-vdW": ["stays", "stays", "is thinned by heat"], "HSE06-D3(BJ)": ["stays", "stays", "is thinned by heat"], "ωB97M-V": ["stays", "stays", "is thinned by heat"]}}, "log10_of_the_precursor's_uptake_on_H-covered Co_over_that_on_SiO₂": {"without the inhibitor": {"r²SCAN+rVV10": ["-19.3 to -8.2", "-18.9 to -7.5", "-18.5 to -7.0"], "rev-vdW-DF2": ["-23.6 to -11.5", "-21.9 to -9.8", "-20.4 to -8.3"], "optB88-vdW": ["-23.0 to -11.1", "-21.8 to -9.9", "-21.0 to -9.0"], "spread": [4.3, 3.0, 2.5]}}, "at_250_C": {"the inhibitor": "By r²SCAN+rVV10, on H-covered Co the inhibitor doesn't stay, and on SiO₂ it stays. On SiO₂ the inhibitor's own barrier is rough, as its top is no saddle. On SiO₂ heat removes a better-held molecule of the layer in very roughly 10^1 s (C₃H₉OSi* + H* → C₃H₁₀OSi, +2.2 eV), but that uses up the acidic H, and so only thins it. What that leaves can differ from the calculated gap. On SiO₂ one more molecule would still lower the free energy, by about 0.5 eV. On SiO₂ our full layer is denser than most measured trimethylsilyl layers on silica, so a real one may block far less.", "without the inhibitor": "By r²SCAN+rVV10, on H-covered Co the precursor is taken up by reacting (HfCl₄ → HfCl₃* + Cl*), at under 10^-10 s⁻¹, or at about 10^-3 s⁻¹ if that product, which can fall back, is used up at once. On H-covered Co part of that reaction's way has no calculated top, so the rate may be too high. On H-covered Co every H is taken to stay, but some may leave as H₂ at this temperature, and the uptake at the freed atoms, which is left out, could be far faster and so overturn any lead of the other face's. On SiO₂ the precursor is taken up by reacting (O–H* + HfCl₄ → O–HfCl₃* + HCl), at about 10^4 s⁻¹. Its calculated uptake is at least tenfold faster on SiO₂ by all 3 methods."}}, "run_times": {"about": "Measured hours of all the calculations that this pair draws on, most of which other records share. A card is a GPU.", "programs": ["dft", "dft", "PET-MAD-S 1.6.0", "PET-OMat-S 1.0.0", "simple-dftd3 1.7"], "r²SCAN+rVV10": {"core_hours": 1074.36}, "rev-vdW-DF2": {"core_hours": 39.19}, "optB88-vdW": {"core_hours": 34.93}, "HSE06-D3(BJ)": {"core_hours": 7.78, "card_hours": 0.2}, "ωB97M-V": {"core_hours": 23.59, "card_hours": 0.39}, "searches, and other runs": {"core_hours": 316.35, "card_hours": 0.14}}}